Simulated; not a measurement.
{"material": "amorphous Sn₀.₆Ta₀.₄O₂.₂ on 4H-SiC", "family": "amorphous insulators on GaN and silicon carbide", "design": {"channel": "4H-SiC", "host": "Sn", "guest": "Ta", "share": 0.4, "nitrogen": 0}, "what": "one periodic stack of amorphous Sn₀.₆Ta₀.₄O₂.₂ and 4H-SiC(0001), with two interfaces", "formula": "Sn18Ta12C120H24O78Si120", "method": "Quenched from the melt with the learned potential PET-MAD, and partly relaxed in r²SCAN with the channel's inner planes held. The barriers use this stack's line-up, HSE06 edges for the channel, and dielectric-dependent PBE0 edges for the vibrating glass. The channel is two mirrored halves, whose backs are capped with hydrogen and face each other across a gap.", "check_against_measurements": {"summary": "Barriers for holes were compared with 18 photoemission values from three groups, mostly of simple oxides on GaN. A change of insulator within one group's values was 0.63 eV off, against 1.03 eV for predicting no change, but among the metal oxides alone it was hardly better than predicting no change. Barriers for electrons failed the same check (1.6 eV off, no better than no change), and oxynitrides, the interface's own dipole and the other properties are unchecked.", "properties": {"barrier for holes": {"bar": "missed, with an error in a change of 0.63 eV, where 0.5 was allowed and predicting no change gives 1.03", "least_change_taken_as_resolved": "0.65 eV"}}, "failed": {"barrier for electrons": "an error in a change of 1.63 eV, against a bar of 0.50 and 1.60 for predicting no change"}}, "known_limit": "Against 12 measured cases on GaN and SiC, ten of this method's conduction edges were within about 0.8 eV, as often high as low. MgO's was about 3 eV too low, and that of an oxide of Al and Ti 1.5 eV too high. So a change in the barrier for electrons between insulators was no better than predicting none.", "caveats": ["By our own rule, a cell is partly crystallised if its cations' strongest Bragg peak is over half a perfect crystal's. Glassy ones have 0.15 to 0.4 of it, and some lie between.", "The hybrid's gaps of these glasses can miss those of real films by about 2 eV either way. Silica's is 9.9 eV against a measured 8.9 (Afanas'ev and Stesmans, 2000), and MgO's barriers on GaN are 2.3 eV for holes and 0.1 for electrons, against a measured 1.2 and 2.8 (Supardan and colleagues, 2019)."], "quench_ps": 13.8, "partly_crystallised": false, "strongest_bragg_peak_of_the_cations": 0.28, "barriers_ev": {"electrons": -1.232, "holes": 2.529}, "r2scan_gap_at_one_k_point_ev": 0.631, "largest_force_left_ev_angstrom": 0.537, "structure_from_learned_potential": {"lattice_angstrom": [[9.228, 5.328, 0.0], [-9.228, 5.328, 0.0], [0.0, 0.0, 45.631]], "sites_fractional": [["Si", 0.9945, 0.4972, 0.601], ["Si", 0.1658, 0.8344, 0.6017], ["Si", 0.0002, 0.0027, 0.6027], ["Si", 0.1628, 0.3307, 0.6027], ["Si", 0.3305, 0.6661, 0.6022], ["Si", 0.3322, 0.1666, 0.598], ["Si", 0.4983, 0.4996, 0.6011], ["Si", 0.6634, 0.8312, 0.6002], ["Si", 0.4963, 0.9953, 0.6002], ["Si", 0.6651, 0.3333, 0.5997], ["Si", 0.8283, 0.6657, 0.6021], ["Si", 0.8322, 0.1667, 0.5995], ["C", 0.1631, 0.6652, 0.5878], ["C", 0.3324, 0.999, 0.5862], ["C", 0.165, 0.1672, 0.5867], ["C", 0.3297, 0.4983, 0.5883], ["C", 0.4967, 0.8306, 0.5862], ["C", 0.4994, 0.3339, 0.5861], ["C", 0.6641, 0.6657, 0.5866], ["C", 0.8325, 0.9997, 0.587], ["C", 0.6639, 0.1646, 0.5868], ["C", 0.8312, 0.5007, 0.5865], ["C", 0.9978, 0.8337, 0.5885], ["C", 0.9989, 0.3329, 0.5869], ["Si", 0.1659, 0.6663, 0.5462], ["Si", 0.333, 0.9993, 0.5453], ["Si", 0.1658, 0.1668, 0.5456], ["Si", 0.3324, 0.4997, 0.5464], ["Si", 0.4991, 0.8324, 0.5455], ["Si", 0.5002, 0.3339, 0.5452], ["Si", 0.6662, 0.6664, 0.5457], ["Si", 0.8335, 0.9998, 0.5457], ["Si", 0.6661, 0.1661, 0.5454], ["Si", 0.8332, 0.5006, 0.5456], ["Si", 0.9994, 0.8334, 0.5465], ["Si", 0.0003, 0.3334, 0.5456], ["C", 0.1667, 0.5, 0.5317], ["C", 0.3333, 0.8333, 0.5317], ["C", 0.1667, 1.0, 0.5317], ["C", 0.3333, 0.3333, 0.5317], ["C", 0.5, 0.6667, 0.5317], ["C", 0.5, 0.1667, 0.5317], ["C", 0.6667, 0.5, 0.5317], ["C", 0.8333, 0.8333, 0.5317], ["C", 0.6667, 1.0, 0.5317], ["C", 0.8333, 0.3333, 0.5317], ["C", 0.0, 0.6667, 0.5317], ["C", 0.0, 0.1667, 0.5317], ["Si", 0.1667, 0.5, 0.4902], ["Si", 0.3333, 0.8333, 0.4902], ["Si", 0.1667, 1.0, 0.4902], ["Si", 0.3333, 0.3333, 0.4902], ["Si", 0.5, 0.6667, 0.4902], ["Si", 0.5, 0.1667, 0.4902], ["Si", 0.6667, 0.5, 0.4902], ["Si", 0.8333, 0.8333, 0.4902], ["Si", 0.6667, 1.0, 0.4902], ["Si", 0.8333, 0.3333, 0.4902], ["Si", 0.0, 0.6667, 0.4902], ["Si", 0.0, 0.1667, 0.4902], ["C", 0.1667, 0.6667, 0.4764], ["C", 0.3333, 0.0, 0.4764], ["C", 0.1667, 0.1667, 0.4764], ["C", 0.3333, 0.5, 0.4764], ["C", 0.5, 0.8333, 0.4764], ["C", 0.5, 0.3333, 0.4764], ["C", 0.6667, 0.6667, 0.4764], ["C", 0.8333, 0.0, 0.4764], ["C", 0.6667, 0.1667, 0.4764], ["C", 0.8333, 0.5, 0.4764], ["C", 0.0, 0.8333, 0.4764], ["C", 0.0, 0.3333, 0.4764], ["Si", 0.1667, 0.6667, 0.435], ["Si", 0.3333, 0.0, 0.435], ["Si", 0.1667, 0.1667, 0.435], ["Si", 0.3333, 0.5, 0.435], ["Si", 0.5, 0.8333, 0.435], ["Si", 0.5, 0.3333, 0.435], ["Si", 0.6667, 0.6667, 0.435], ["Si", 0.8333, 0.0, 0.435], ["Si", 0.6667, 0.1667, 0.435], ["Si", 0.8333, 0.5, 0.435], ["Si", 0.0, 0.8333, 0.435], ["Si", 0.0, 0.3333, 0.435], ["C", 1.0, 0.5, 0.4214], ["C", 0.1667, 0.8333, 0.4214], ["C", 0.0, 0.0, 0.4214], ["C", 0.1667, 0.3333, 0.4214], ["C", 0.3333, 0.6667, 0.4214], ["C", 0.3333, 0.1667, 0.4214], ["C", 0.5, 0.5, 0.4214], ["C", 0.6667, 0.8333, 0.4214], ["C", 0.5, 1.0, 0.4214], ["C", 0.6667, 0.3333, 0.4214], ["C", 0.8333, 0.6667, 0.4214], ["C", 0.8333, 0.1667, 0.4214], ["Si", 1.0, 0.5, 0.3799], ["Si", 0.1667, 0.8333, 0.3799], ["Si", 0.0, 0.0, 0.3799], ["Si", 0.1667, 0.3333, 0.3799], ["Si", 0.3333, 0.6667, 0.3799], ["Si", 0.3333, 0.1667, 0.3799], ["Si", 0.5, 0.5, 0.3799], ["Si", 0.6667, 0.8333, 0.3799], ["Si", 0.5, 1.0, 0.3799], ["Si", 0.6667, 0.3333, 0.3799], ["Si", 0.8333, 0.6667, 0.3799], ["Si", 0.8333, 0.1667, 0.3799], ["C", 0.1667, 0.6667, 0.366], ["C", 0.3333, 0.0, 0.366], ["C", 0.1667, 0.1667, 0.366], ["C", 0.3333, 0.5, 0.366], ["C", 0.5, 0.8333, 0.366], ["C", 0.5, 0.3333, 0.366], ["C", 0.6667, 0.6667, 0.366], ["C", 0.8333, 0.0, 0.366], ["C", 0.6667, 0.1667, 0.366], ["C", 0.8333, 0.5, 0.366], ["C", 0.0, 0.8333, 0.366], ["C", 0.0, 0.3333, 0.366], ["H", 0.1667, 0.6667, 0.3426], ["H", 0.3333, 0.0, 0.3426], ["H", 0.1667, 0.1667, 0.3426], ["H", 0.3333, 0.5, 0.3426], ["H", 0.5, 0.8333, 0.3426], ["H", 0.5, 0.3333, 0.3426], ["H", 0.6667, 0.6667, 0.3426], ["H", 0.8333, 0.0, 0.3426], ["H", 0.6667, 0.1667, 0.3426], ["H", 0.8333, 0.5, 0.3426], ["H", 0.0, 0.8333, 0.3426], ["H", 0.0, 0.3333, 0.3426], ["Si", 0.0027, 0.5062, 0.0007], ["Si", 0.168, 0.836, 0.0006], ["Si", 0.9958, 0.0019, 0.9969], ["Si", 0.1727, 0.3417, 0.9979], ["Si", 0.3319, 0.6704, 0.0001], ["Si", 0.3335, 0.1686, 0.9993], ["Si", 0.5011, 0.5068, 0.9995], ["Si", 0.6697, 0.8389, 0.9984], ["Si", 0.5038, 0.0074, 1.0], ["Si", 0.6701, 0.3406, 0.9995], ["Si", 0.8318, 0.6654, 0.0014], ["Si", 0.8351, 0.1745, 0.001], ["C", 0.1683, 0.6714, 0.015], ["C", 0.3346, 0.0026, 0.0142], ["C", 0.1646, 0.1684, 0.0121], ["C", 0.3355, 0.5059, 0.0143], ["C", 0.5017, 0.8377, 0.0128], ["C", 0.501, 0.3379, 0.0131], ["C", 0.6678, 0.6717, 0.0141], ["C", 0.8344, 0.0048, 0.0135], ["C", 0.6672, 0.1727, 0.0146], ["C", 0.8348, 0.5017, 0.0152], ["C", 0.9999, 0.8372, 0.0128], ["C", 0.0046, 0.3391, 0.0137], ["Si", 0.1671, 0.6673, 0.0555], ["Si", 0.3337, 0.0004, 0.055], ["Si", 0.1656, 0.1667, 0.0539], ["Si", 0.3336, 0.5007, 0.0549], ["Si", 0.5005, 0.834, 0.0545], ["Si", 0.5002, 0.3341, 0.0545], ["Si", 0.6664, 0.6676, 0.0549], ["Si", 0.8339, 0.0006, 0.0546], ["Si", 0.6665, 0.1678, 0.0552], ["Si", 0.8333, 0.4997, 0.0555], ["Si", 0.0001, 0.8347, 0.0546], ["Si", 0.0013, 0.3344, 0.0547], ["C", 0.1667, 0.5, 0.0689], ["C", 0.3333, 0.8333, 0.0689], ["C", 0.1667, 1.0, 0.0689], ["C", 0.3333, 0.3333, 0.0689], ["C", 0.5, 0.6667, 0.0689], ["C", 0.5, 0.1667, 0.0689], ["C", 0.6667, 0.5, 0.0689], ["C", 0.8333, 0.8333, 0.0689], ["C", 0.6667, 1.0, 0.0689], ["C", 0.8333, 0.3333, 0.0689], ["C", 0.0, 0.6667, 0.0689], ["C", 0.0, 0.1667, 0.0689], ["Si", 0.1667, 0.5, 0.1104], ["Si", 0.3333, 0.8333, 0.1104], ["Si", 0.1667, 1.0, 0.1104], ["Si", 0.3333, 0.3333, 0.1104], ["Si", 0.5, 0.6667, 0.1104], ["Si", 0.5, 0.1667, 0.1104], ["Si", 0.6667, 0.5, 0.1104], ["Si", 0.8333, 0.8333, 0.1104], ["Si", 0.6667, 1.0, 0.1104], ["Si", 0.8333, 0.3333, 0.1104], ["Si", 0.0, 0.6667, 0.1104], ["Si", 0.0, 0.1667, 0.1104], ["C", 0.1667, 0.6667, 0.1242], ["C", 0.3333, 0.0, 0.1242], ["C", 0.1667, 0.1667, 0.1242], ["C", 0.3333, 0.5, 0.1242], ["C", 0.5, 0.8333, 0.1242], ["C", 0.5, 0.3333, 0.1242], ["C", 0.6667, 0.6667, 0.1242], ["C", 0.8333, 0.0, 0.1242], ["C", 0.6667, 0.1667, 0.1242], ["C", 0.8333, 0.5, 0.1242], ["C", 0.0, 0.8333, 0.1242], ["C", 0.0, 0.3333, 0.1242], ["Si", 0.1667, 0.6667, 0.1655], ["Si", 0.3333, 0.0, 0.1655], ["Si", 0.1667, 0.1667, 0.1655], ["Si", 0.3333, 0.5, 0.1655], ["Si", 0.5, 0.8333, 0.1655], ["Si", 0.5, 0.3333, 0.1655], ["Si", 0.6667, 0.6667, 0.1655], ["Si", 0.8333, 0.0, 0.1655], ["Si", 0.6667, 0.1667, 0.1655], ["Si", 0.8333, 0.5, 0.1655], ["Si", 0.0, 0.8333, 0.1655], ["Si", 0.0, 0.3333, 0.1655], ["C", 1.0, 0.5, 0.1792], ["C", 0.1667, 0.8333, 0.1792], ["C", 0.0, 0.0, 0.1792], ["C", 0.1667, 0.3333, 0.1792], ["C", 0.3333, 0.6667, 0.1792], ["C", 0.3333, 0.1667, 0.1792], ["C", 0.5, 0.5, 0.1792], ["C", 0.6667, 0.8333, 0.1792], ["C", 0.5, 1.0, 0.1792], ["C", 0.6667, 0.3333, 0.1792], ["C", 0.8333, 0.6667, 0.1792], ["C", 0.8333, 0.1667, 0.1792], ["Si", 1.0, 0.5, 0.2207], ["Si", 0.1667, 0.8333, 0.2207], ["Si", 0.0, 0.0, 0.2207], ["Si", 0.1667, 0.3333, 0.2207], ["Si", 0.3333, 0.6667, 0.2207], ["Si", 0.3333, 0.1667, 0.2207], ["Si", 0.5, 0.5, 0.2207], ["Si", 0.6667, 0.8333, 0.2207], ["Si", 0.5, 1.0, 0.2207], ["Si", 0.6667, 0.3333, 0.2207], ["Si", 0.8333, 0.6667, 0.2207], ["Si", 0.8333, 0.1667, 0.2207], ["C", 0.1667, 0.6667, 0.2345], ["C", 0.3333, 0.0, 0.2345], ["C", 0.1667, 0.1667, 0.2345], ["C", 0.3333, 0.5, 0.2345], ["C", 0.5, 0.8333, 0.2345], ["C", 0.5, 0.3333, 0.2345], ["C", 0.6667, 0.6667, 0.2345], ["C", 0.8333, 0.0, 0.2345], ["C", 0.6667, 0.1667, 0.2345], ["C", 0.8333, 0.5, 0.2345], ["C", 0.0, 0.8333, 0.2345], ["C", 0.0, 0.3333, 0.2345], ["H", 0.1667, 0.6667, 0.258], ["H", 0.3333, 0.0, 0.258], ["H", 0.1667, 0.1667, 0.258], ["H", 0.3333, 0.5, 0.258], ["H", 0.5, 0.8333, 0.258], ["H", 0.5, 0.3333, 0.258], ["H", 0.6667, 0.6667, 0.258], ["H", 0.8333, 0.0, 0.258], ["H", 0.6667, 0.1667, 0.258], ["H", 0.8333, 0.5, 0.258], ["H", 0.0, 0.8333, 0.258], ["H", 0.0, 0.3333, 0.258], ["O", 0.9387, 0.472, 0.7406], ["Sn", 0.2068, 0.2284, 0.7394], ["Sn", 0.2585, 0.604, 0.813], ["O", 0.6852, 0.3521, 0.9637], ["O", 0.6754, 0.9067, 0.8634], ["O", 0.6605, 0.8299, 0.6356], ["O", 0.2693, 0.0972, 0.9067], ["O", 0.3004, 0.6287, 0.8601], ["Ta", 0.9183, 0.0959, 0.7827], ["O", 0.0164, 0.3075, 0.8737], ["O", 0.435, 0.9408, 0.7512], ["O", 0.0142, 0.5301, 0.9658], ["O", 0.6709, 0.3362, 0.6354], ["O", 0.7463, 0.4036, 0.806], ["Ta", 0.4262, 0.2671, 0.893], ["Ta", 0.1418, 0.6572, 0.9339], ["O", 0.9457, 0.9378, 0.7702], ["Sn", 0.0046, 0.169, 0.6656], ["O", 0.2773, 0.2485, 0.8612], ["O", 0.4973, 0.3427, 0.6853], ["O", 0.1514, 0.321, 0.6385], ["Sn", 0.3328, 0.0085, 0.9377], ["O", 0.7462, 0.037, 0.7525], ["O", 0.1634, 0.5779, 0.7727], ["Sn", 0.2311, 0.4134, 0.8707], ["O", 0.9697, 0.4743, 0.6365], ["O", 0.8198, 0.6403, 0.9668], ["O", 0.9058, 0.2753, 0.7799], ["O", 0.2937, 0.5977, 0.7165], ["O", 0.1778, 0.8344, 0.9648], ["Sn", 0.5766, 0.9043, 0.7801], ["O", 0.0515, 0.5144, 0.8255], ["Ta", 0.8217, 0.3562, 0.6645], ["O", 0.9275, 0.6626, 0.7955], ["O", 0.5991, 0.6395, 0.6953], ["O", 0.4559, 0.7663, 0.8124], ["O", 0.333, 0.3889, 0.9057], ["Sn", 0.2334, 0.2181, 0.8187], ["O", 0.1821, 0.85, 0.6369], ["O", 0.5207, 0.1581, 0.9171], ["O", 0.531, 0.0554, 0.8008], ["O", 0.0014, 0.1236, 0.8254], ["Sn", 0.664, 0.9806, 0.6613], ["Sn", 0.9119, 0.4315, 0.8649], ["O", 0.317, 0.6663, 0.9643], ["Sn", 0.1381, 0.6414, 0.7308], ["O", 0.3292, 0.6723, 0.6377], ["Sn", 0.5264, 0.0551, 0.7147], ["Ta", 0.4645, 0.6047, 0.7253], ["O", 0.1844, 0.5288, 0.9151], ["O", 0.0029, 0.1814, 0.7364], ["O", 0.3556, 0.0284, 0.6894], ["O", 0.826, 0.1882, 0.9663], ["Ta", 0.0446, 0.8357, 0.7789], ["O", 0.4976, 0.4927, 0.6364], ["Sn", 0.3048, 0.809, 0.6636], ["Sn", 0.6544, 0.5415, 0.6652], ["O", 0.1924, 0.3615, 0.9632], ["Ta", 0.7754, 0.5318, 0.9313], ["O", 0.5131, 0.0284, 0.9642], ["Sn", 0.8593, 0.2532, 0.7335], ["Sn", 0.355, 0.5249, 0.9383], ["O", 0.4263, 0.2225, 0.8052], ["Ta", 0.6948, 0.1793, 0.9354], ["O", 0.2984, 0.1061, 0.7473], ["O", 0.5357, 0.5794, 0.8595], ["O", 0.6004, 0.4367, 0.9112], ["O", 0.8058, 0.3589, 0.9169], ["O", 0.8319, 0.0201, 0.6861], ["O", 0.0734, 0.7826, 0.7422], ["O", 0.9504, 0.3179, 0.6894], ["O", 0.4867, 0.6933, 0.9105], ["O", 0.149, 0.232, 0.7806], ["O", 0.665, 0.1616, 0.6793], ["Ta", 0.3396, 0.1817, 0.6737], ["O", 0.4937, 0.9805, 0.6363], ["O", 0.7703, 0.2121, 0.8493], ["O", 0.816, 0.66, 0.6374], ["O", 0.3895, 0.4162, 0.7389], ["O", 0.721, 0.0347, 0.9192], ["O", 0.4924, 0.8758, 0.6901], ["O", 0.7852, 0.7325, 0.9195], ["O", 0.2351, 0.8441, 0.7896], ["Ta", 0.3572, 0.0418, 0.7816], ["O", 0.262, 0.4222, 0.8252], ["O", 0.5037, 0.5193, 0.9642], ["O", 0.7904, 0.4846, 0.685], ["O", 0.7528, 0.9798, 0.8059], ["O", 0.5228, 0.2417, 0.8619], ["O", 0.6623, 0.2322, 0.7352], ["O", 0.682, 0.8496, 0.9633], ["O", 0.9265, 0.0165, 0.8954], ["O", 0.9717, 0.9873, 0.9609], ["O", 0.8295, 0.1692, 0.6361], ["Sn", 0.9379, 0.4776, 0.7877], ["O", 0.9719, 0.6336, 0.9156], ["O", 0.2834, 0.8287, 0.916], ["Ta", 0.8246, 0.9158, 0.9296], ["Ta", 0.5124, 0.7248, 0.8703], ["O", 0.1777, 0.0155, 0.8039], ["O", 0.1819, 0.1898, 0.6924], ["O", 0.009, 0.0208, 0.6379], ["O", 0.1454, 0.7071, 0.6906], ["Sn", 0.8656, 0.0894, 0.86], ["Sn", 0.615, 0.2309, 0.8261], ["O", 0.3358, 0.169, 0.6339], ["O", 0.3315, 0.1567, 0.9645], ["O", 0.547, 0.7309, 0.7557]]}, "structure_after_r2scan": {"lattice_angstrom": [[9.228, 5.328, 0.0], [-9.228, 5.328, 0.0], [0.0, 0.0, 45.631]], "sites_fractional": [["Si", 0.9954, 0.4964, 0.6005], ["Si", 0.1657, 0.8323, 0.6019], ["Si", 0.9995, 0.001, 0.6021], ["Si", 0.1649, 0.3307, 0.6017], ["Si", 0.3315, 0.6651, 0.6018], ["Si", 0.3322, 0.1652, 0.5969], ["Si", 0.4988, 0.4987, 0.6011], ["Si", 0.6644, 0.8325, 0.6011], ["Si", 0.496, 0.995, 0.6002], ["Si", 0.666, 0.3325, 0.5995], ["Si", 0.8285, 0.6648, 0.6021], ["Si", 0.8322, 0.1653, 0.5992], ["C", 0.1638, 0.6644, 0.5879], ["C", 0.3317, 0.9971, 0.5863], ["C", 0.1646, 0.1656, 0.5865], ["C", 0.3312, 0.4981, 0.5882], ["C", 0.4976, 0.8306, 0.5867], ["C", 0.5002, 0.3332, 0.5862], ["C", 0.6645, 0.6663, 0.5873], ["C", 0.8324, 0.9988, 0.5871], ["C", 0.6641, 0.1638, 0.5871], ["C", 0.8316, 0.5002, 0.5867], ["C", 0.9981, 0.8325, 0.5889], ["C", 0.9993, 0.3319, 0.5869], ["Si", 0.1659, 0.6662, 0.546], ["Si", 0.3329, 0.9987, 0.5451], ["Si", 0.1656, 0.1664, 0.5453], ["Si", 0.3329, 0.4997, 0.5461], ["Si", 0.4995, 0.8324, 0.5456], ["Si", 0.5006, 0.334, 0.545], ["Si", 0.6662, 0.6668, 0.5458], ["Si", 0.8333, 0.9995, 0.5456], ["Si", 0.666, 0.1658, 0.5453], ["Si", 0.8332, 0.5006, 0.5455], ["Si", 0.9995, 0.8331, 0.5464], ["Si", 0.0003, 0.3331, 0.5455], ["C", 0.1667, 0.5, 0.5317], ["C", 0.3333, 0.8333, 0.5317], ["C", 0.1667, 1.0, 0.5317], ["C", 0.3333, 0.3333, 0.5317], ["C", 0.5, 0.6667, 0.5317], ["C", 0.5, 0.1667, 0.5317], ["C", 0.6667, 0.5, 0.5317], ["C", 0.8333, 0.8333, 0.5317], ["C", 0.6667, 1.0, 0.5317], ["C", 0.8333, 0.3333, 0.5317], ["C", 0.0, 0.6667, 0.5317], ["C", 0.0, 0.1667, 0.5317], ["Si", 0.1667, 0.5, 0.4902], ["Si", 0.3333, 0.8333, 0.4902], ["Si", 0.1667, 1.0, 0.4902], ["Si", 0.3333, 0.3333, 0.4902], ["Si", 0.5, 0.6667, 0.4902], ["Si", 0.5, 0.1667, 0.4902], ["Si", 0.6667, 0.5, 0.4902], ["Si", 0.8333, 0.8333, 0.4902], ["Si", 0.6667, 1.0, 0.4902], ["Si", 0.8333, 0.3333, 0.4902], ["Si", 0.0, 0.6667, 0.4902], ["Si", 0.0, 0.1667, 0.4902], ["C", 0.1667, 0.6667, 0.4764], ["C", 0.3333, 0.0, 0.4764], ["C", 0.1667, 0.1667, 0.4764], ["C", 0.3333, 0.5, 0.4764], ["C", 0.5, 0.8333, 0.4764], ["C", 0.5, 0.3333, 0.4764], ["C", 0.6667, 0.6667, 0.4764], ["C", 0.8333, 0.0, 0.4764], ["C", 0.6667, 0.1667, 0.4764], ["C", 0.8333, 0.5, 0.4764], ["C", 0.0, 0.8333, 0.4764], ["C", 0.0, 0.3333, 0.4764], ["Si", 0.1667, 0.6667, 0.435], ["Si", 0.3333, 0.0, 0.435], ["Si", 0.1667, 0.1667, 0.435], ["Si", 0.3333, 0.5, 0.435], ["Si", 0.5, 0.8333, 0.435], ["Si", 0.5, 0.3333, 0.435], ["Si", 0.6667, 0.6667, 0.435], ["Si", 0.8333, 0.0, 0.435], ["Si", 0.6667, 0.1667, 0.435], ["Si", 0.8333, 0.5, 0.435], ["Si", 0.0, 0.8333, 0.435], ["Si", 0.0, 0.3333, 0.435], ["C", 1.0, 0.5, 0.4214], ["C", 0.1667, 0.8333, 0.4214], ["C", 0.0, 0.0, 0.4214], ["C", 0.1667, 0.3333, 0.4214], ["C", 0.3333, 0.6667, 0.4214], ["C", 0.3333, 0.1667, 0.4214], ["C", 0.5, 0.5, 0.4214], ["C", 0.6667, 0.8333, 0.4214], ["C", 0.5, 1.0, 0.4214], ["C", 0.6667, 0.3333, 0.4214], ["C", 0.8333, 0.6667, 0.4214], ["C", 0.8333, 0.1667, 0.4214], ["Si", 1.0, 0.5, 0.3799], ["Si", 0.1667, 0.8333, 0.3799], ["Si", 0.0, 0.0, 0.3799], ["Si", 0.1667, 0.3333, 0.3799], ["Si", 0.3333, 0.6667, 0.3799], ["Si", 0.3333, 0.1667, 0.3799], ["Si", 0.5, 0.5, 0.3799], ["Si", 0.6667, 0.8333, 0.3799], ["Si", 0.5, 1.0, 0.3799], ["Si", 0.6667, 0.3333, 0.3799], ["Si", 0.8333, 0.6667, 0.3799], ["Si", 0.8333, 0.1667, 0.3799], ["C", 0.1667, 0.6667, 0.366], ["C", 0.3333, 0.0, 0.366], ["C", 0.1667, 0.1667, 0.366], ["C", 0.3333, 0.5, 0.366], ["C", 0.5, 0.8333, 0.366], ["C", 0.5, 0.3333, 0.366], ["C", 0.6667, 0.6667, 0.366], ["C", 0.8333, 0.0, 0.366], ["C", 0.6667, 0.1667, 0.366], ["C", 0.8333, 0.5, 0.366], ["C", 0.0, 0.8333, 0.366], ["C", 0.0, 0.3333, 0.366], ["H", 0.1667, 0.6667, 0.3426], ["H", 0.3333, 0.0, 0.3426], ["H", 0.1667, 0.1667, 0.3426], ["H", 0.3333, 0.5, 0.3426], ["H", 0.5, 0.8333, 0.3426], ["H", 0.5, 0.3333, 0.3426], ["H", 0.6667, 0.6667, 0.3426], ["H", 0.8333, 0.0, 0.3426], ["H", 0.6667, 0.1667, 0.3426], ["H", 0.8333, 0.5, 0.3426], ["H", 0.0, 0.8333, 0.3426], ["H", 0.0, 0.3333, 0.3426], ["Si", 0.002, 0.5042, 0.0008], ["Si", 0.1679, 0.8335, 0.0008], ["Si", 0.9976, 0.002, 0.9982], ["Si", 0.1707, 0.3369, 0.9983], ["Si", 0.3302, 0.6666, 0.9997], ["Si", 0.3339, 0.1659, 0.999], ["Si", 0.501, 0.5037, 0.9988], ["Si", 0.669, 0.8356, 0.9993], ["Si", 0.5038, 0.0036, 1.0], ["Si", 0.6718, 0.3338, 0.9999], ["Si", 0.8316, 0.6644, 0.0022], ["Si", 0.8357, 0.1683, 0.0007], ["C", 0.1678, 0.6688, 0.0147], ["C", 0.3349, 0.0005, 0.0137], ["C", 0.1664, 0.167, 0.0122], ["C", 0.3349, 0.5025, 0.0135], ["C", 0.5002, 0.8337, 0.0123], ["C", 0.5024, 0.3353, 0.012], ["C", 0.6667, 0.6683, 0.0138], ["C", 0.8343, 0.0014, 0.0138], ["C", 0.669, 0.1676, 0.0143], ["C", 0.8342, 0.4999, 0.0147], ["C", 0.0002, 0.8353, 0.0126], ["C", 0.0028, 0.3359, 0.0129], ["Si", 0.1671, 0.667, 0.0555], ["Si", 0.3337, 0.0, 0.055], ["Si", 0.1662, 0.1666, 0.0543], ["Si", 0.3335, 0.5003, 0.0548], ["Si", 0.4999, 0.8331, 0.0546], ["Si", 0.5004, 0.3337, 0.0543], ["Si", 0.666, 0.6668, 0.0551], ["Si", 0.8337, 0.0001, 0.055], ["Si", 0.6669, 0.1667, 0.0553], ["Si", 0.8332, 0.4994, 0.0556], ["Si", 0.0002, 0.8343, 0.0549], ["Si", 0.0007, 0.3337, 0.0547], ["C", 0.1667, 0.5, 0.0689], ["C", 0.3333, 0.8333, 0.0689], ["C", 0.1667, 1.0, 0.0689], ["C", 0.3333, 0.3333, 0.0689], ["C", 0.5, 0.6667, 0.0689], ["C", 0.5, 0.1667, 0.0689], ["C", 0.6667, 0.5, 0.0689], ["C", 0.8333, 0.8333, 0.0689], ["C", 0.6667, 1.0, 0.0689], ["C", 0.8333, 0.3333, 0.0689], ["C", 0.0, 0.6667, 0.0689], ["C", 0.0, 0.1667, 0.0689], ["Si", 0.1667, 0.5, 0.1104], ["Si", 0.3333, 0.8333, 0.1104], ["Si", 0.1667, 1.0, 0.1104], ["Si", 0.3333, 0.3333, 0.1104], ["Si", 0.5, 0.6667, 0.1104], ["Si", 0.5, 0.1667, 0.1104], ["Si", 0.6667, 0.5, 0.1104], ["Si", 0.8333, 0.8333, 0.1104], ["Si", 0.6667, 1.0, 0.1104], ["Si", 0.8333, 0.3333, 0.1104], ["Si", 0.0, 0.6667, 0.1104], ["Si", 0.0, 0.1667, 0.1104], ["C", 0.1667, 0.6667, 0.1242], ["C", 0.3333, 0.0, 0.1242], ["C", 0.1667, 0.1667, 0.1242], ["C", 0.3333, 0.5, 0.1242], ["C", 0.5, 0.8333, 0.1242], ["C", 0.5, 0.3333, 0.1242], ["C", 0.6667, 0.6667, 0.1242], ["C", 0.8333, 0.0, 0.1242], ["C", 0.6667, 0.1667, 0.1242], ["C", 0.8333, 0.5, 0.1242], ["C", 0.0, 0.8333, 0.1242], ["C", 0.0, 0.3333, 0.1242], ["Si", 0.1667, 0.6667, 0.1655], ["Si", 0.3333, 0.0, 0.1655], ["Si", 0.1667, 0.1667, 0.1655], ["Si", 0.3333, 0.5, 0.1655], ["Si", 0.5, 0.8333, 0.1655], ["Si", 0.5, 0.3333, 0.1655], ["Si", 0.6667, 0.6667, 0.1655], ["Si", 0.8333, 0.0, 0.1655], ["Si", 0.6667, 0.1667, 0.1655], ["Si", 0.8333, 0.5, 0.1655], ["Si", 0.0, 0.8333, 0.1655], ["Si", 0.0, 0.3333, 0.1655], ["C", 1.0, 0.5, 0.1792], ["C", 0.1667, 0.8333, 0.1792], ["C", 0.0, 0.0, 0.1792], ["C", 0.1667, 0.3333, 0.1792], ["C", 0.3333, 0.6667, 0.1792], ["C", 0.3333, 0.1667, 0.1792], ["C", 0.5, 0.5, 0.1792], ["C", 0.6667, 0.8333, 0.1792], ["C", 0.5, 1.0, 0.1792], ["C", 0.6667, 0.3333, 0.1792], ["C", 0.8333, 0.6667, 0.1792], ["C", 0.8333, 0.1667, 0.1792], ["Si", 1.0, 0.5, 0.2207], ["Si", 0.1667, 0.8333, 0.2207], ["Si", 0.0, 0.0, 0.2207], ["Si", 0.1667, 0.3333, 0.2207], ["Si", 0.3333, 0.6667, 0.2207], ["Si", 0.3333, 0.1667, 0.2207], ["Si", 0.5, 0.5, 0.2207], ["Si", 0.6667, 0.8333, 0.2207], ["Si", 0.5, 1.0, 0.2207], ["Si", 0.6667, 0.3333, 0.2207], ["Si", 0.8333, 0.6667, 0.2207], ["Si", 0.8333, 0.1667, 0.2207], ["C", 0.1667, 0.6667, 0.2345], ["C", 0.3333, 0.0, 0.2345], ["C", 0.1667, 0.1667, 0.2345], ["C", 0.3333, 0.5, 0.2345], ["C", 0.5, 0.8333, 0.2345], ["C", 0.5, 0.3333, 0.2345], ["C", 0.6667, 0.6667, 0.2345], ["C", 0.8333, 0.0, 0.2345], ["C", 0.6667, 0.1667, 0.2345], ["C", 0.8333, 0.5, 0.2345], ["C", 0.0, 0.8333, 0.2345], ["C", 0.0, 0.3333, 0.2345], ["H", 0.1667, 0.6667, 0.258], ["H", 0.3333, 0.0, 0.258], ["H", 0.1667, 0.1667, 0.258], ["H", 0.3333, 0.5, 0.258], ["H", 0.5, 0.8333, 0.258], ["H", 0.5, 0.3333, 0.258], ["H", 0.6667, 0.6667, 0.258], ["H", 0.8333, 0.0, 0.258], ["H", 0.6667, 0.1667, 0.258], ["H", 0.8333, 0.5, 0.258], ["H", 0.0, 0.8333, 0.258], ["H", 0.0, 0.3333, 0.258], ["O", 0.9363, 0.4068, 0.7412], ["Sn", 0.2215, 0.1916, 0.7385], ["Sn", 0.2507, 0.5986, 0.8153], ["O", 0.698, 0.3302, 0.9641], ["O", 0.6704, 0.8869, 0.8642], ["O", 0.6661, 0.8399, 0.637], ["O", 0.2861, 0.088, 0.9052], ["O", 0.2893, 0.6154, 0.8599], ["Ta", 0.9388, 0.0764, 0.7827], ["O", 0.0583, 0.2803, 0.8719], ["O", 0.4441, 0.9053, 0.7566], ["O", 0.0114, 0.5268, 0.9654], ["O", 0.6749, 0.3348, 0.6358], ["O", 0.7276, 0.3473, 0.7994], ["Ta", 0.4453, 0.2621, 0.8943], ["Ta", 0.1351, 0.6511, 0.9342], ["O", 0.9527, 0.8971, 0.7708], ["Sn", 0.0064, 0.1694, 0.6631], ["O", 0.3102, 0.2387, 0.8593], ["O", 0.4988, 0.3273, 0.684], ["O", 0.1577, 0.3209, 0.6378], ["Sn", 0.3401, 0.0019, 0.9391], ["O", 0.7634, 0.0046, 0.7564], ["O", 0.1479, 0.5363, 0.7766], ["Sn", 0.2732, 0.4065, 0.8671], ["O", 0.9721, 0.4739, 0.6364], ["O", 0.8199, 0.6456, 0.9664], ["O", 0.9299, 0.242, 0.7907], ["O", 0.3011, 0.5671, 0.7218], ["O", 0.1755, 0.8287, 0.9643], ["Sn", 0.5949, 0.8711, 0.7843], ["O", 0.0269, 0.4921, 0.833], ["Ta", 0.8254, 0.3567, 0.6641], ["O", 0.9227, 0.6176, 0.7942], ["O", 0.5989, 0.6215, 0.6968], ["O", 0.4653, 0.7318, 0.8155], ["O", 0.3402, 0.3745, 0.9063], ["Sn", 0.2468, 0.1927, 0.8184], ["O", 0.1782, 0.8417, 0.6376], ["O", 0.5329, 0.16, 0.9176], ["O", 0.5381, 0.0157, 0.8073], ["O", 0.024, 0.085, 0.8258], ["Sn", 0.6549, 0.9848, 0.6619], ["Sn", 0.9498, 0.3813, 0.8709], ["O", 0.3089, 0.6562, 0.9631], ["Sn", 0.126, 0.5848, 0.7305], ["O", 0.3321, 0.6688, 0.6376], ["Sn", 0.492, 0.0314, 0.7194], ["Ta", 0.4733, 0.5729, 0.7288], ["O", 0.1646, 0.5156, 0.9141], ["O", 0.016, 0.1633, 0.7392], ["O", 0.3413, 0.0092, 0.6893], ["O", 0.8312, 0.164, 0.9644], ["Ta", 0.0474, 0.7959, 0.7803], ["O", 0.4981, 0.4899, 0.6367], ["Sn", 0.2967, 0.7946, 0.6638], ["Sn", 0.6549, 0.5326, 0.6647], ["O", 0.1839, 0.3479, 0.9629], ["Ta", 0.7788, 0.5981, 0.9276], ["O", 0.5139, 0.0218, 0.9637], ["Sn", 0.8448, 0.1808, 0.7236], ["Sn", 0.3394, 0.5069, 0.9388], ["O", 0.4305, 0.1779, 0.8082], ["Ta", 0.7113, 0.1981, 0.9356], ["O", 0.3341, 0.0761, 0.7479], ["O", 0.5072, 0.55, 0.8605], ["O", 0.6179, 0.4378, 0.912], ["O", 0.8388, 0.3374, 0.9076], ["O", 0.8301, 0.034, 0.6895], ["O", 0.1066, 0.7547, 0.7454], ["O", 0.965, 0.3154, 0.6872], ["O", 0.4642, 0.6749, 0.9091], ["O", 0.1671, 0.1941, 0.7796], ["O", 0.6736, 0.1655, 0.6823], ["Ta", 0.3386, 0.1693, 0.6723], ["O", 0.491, 0.983, 0.6368], ["O", 0.7927, 0.1956, 0.8506], ["O", 0.8158, 0.6577, 0.6377], ["O", 0.4025, 0.3806, 0.74], ["O", 0.7075, 0.0311, 0.9191], ["O", 0.4856, 0.8729, 0.6913], ["O", 0.771, 0.7596, 0.9166], ["O", 0.2421, 0.795, 0.7999], ["Ta", 0.3653, 0.9925, 0.7866], ["O", 0.2597, 0.4034, 0.8225], ["O", 0.5029, 0.5184, 0.9629], ["O", 0.794, 0.4825, 0.6857], ["O", 0.7756, 0.9544, 0.8099], ["O", 0.5663, 0.2605, 0.8639], ["O", 0.6666, 0.1794, 0.7383], ["O", 0.6825, 0.8461, 0.9636], ["O", 0.9246, 0.0177, 0.8957], ["O", 0.9757, 0.9966, 0.9616], ["O", 0.8295, 0.1661, 0.6365], ["Sn", 0.9291, 0.4277, 0.7879], ["O", 0.9613, 0.6315, 0.9137], ["O", 0.2802, 0.8216, 0.9159], ["Ta", 0.8252, 0.9526, 0.933], ["Ta", 0.5011, 0.7121, 0.87], ["O", 0.1856, 0.9797, 0.8022], ["O", 0.1824, 0.1751, 0.6925], ["O", 0.0036, 0.0151, 0.638], ["O", 0.1461, 0.6672, 0.6913], ["Sn", 0.8688, 0.049, 0.8557], ["Sn", 0.6255, 0.206, 0.8287], ["O", 0.3332, 0.1629, 0.633], ["O", 0.3325, 0.1527, 0.9636], ["O", 0.5604, 0.6983, 0.7593]]}, "definitions": "The barrier for holes is the channel's valence edge less the insulator's, and that for electrons is the insulator's conduction edge less the channel's. By our own rule, the glass's valence edge passes over one filled level for every 20 anions, which in oxides usually puts it 0.2 to 0.7 eV under the highest, and with nitrogen can put it further. Its conduction edge passes over up to as many empty levels that are spread over fewer than ten atoms.", "run_times": ["r²SCAN and HSE06 on the channel's crystal (8 atoms): 8 s on 16 vCPUs (Intel Xeon).", "melt, quench and vibrations of the glass with PET-MAD, 6 runs (112 atoms): 1,865 to 2,452 s each on 4 vCPUs (AMD EPYC).", "r²SCAN relaxation of the glass in the DFT code, 6 runs (112 atoms): 153 to 952 s each on 16 vCPUs (AMD EPYC, Intel Xeon).", "levels of the glass in the DFT code, once with HSE06 and twice with dielectric-dependent PBE0, 6 runs (112 atoms): 381 to 1,181 s each on 16 vCPUs (AMD EPYC, Intel Xeon).", "melt and quench of the insulator on the channel with PET-MAD, 10 runs (276 atoms): 595 to 3,825 s each on 16 vCPUs (AMD EPYC, Intel Xeon).", "r²SCAN relaxation of the stack in the DFT code, 10 runs (372 atoms): 335 to 848 s each on 16 vCPUs (Intel Xeon)."]}